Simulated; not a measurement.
{"formula": "VNi4Ir", "space_group": "C2/m", "property": "magnetic ground state among collinear orders", "method": {"name": "r²SCAN", "program": "dft", "known_error": "On metals of V to Ni other than oxides and halides in our tests, it told rightly whether a magnet has a net moment or is an antiferromagnet in 82 of 96, made strong magnets' net moments 14% too large on average, and gave moments to 13 of 22 that have no magnetic order. Its competing phases and elements may have used any of our builds. Put on one zero, their energies agreed within 0.13 meV per atom in nine of ten, but about one magnetic run in fifty ended in another state."}, "notes": ["The moments are spins alone, and a site's is that within a sphere whose radius is about 0.4 of its atom's shortest bond.", "A label such as Ni1 counts that element's sites, in the structure's order.", "The values with spin–orbit coupling rest on a further run, with no atom moved and the spins started along c. All the others leave it out.", "Moments that are too large can reverse the polarisation's sign, as they do in iron.", "In our tests r²SCAN made most magnetic metals' net moments too large, a few by over half. A weak moment can be several times too large, and even a large one may not be real."], "caution": "Some of these results are doubtful; see the notes after them.", "structure": {"cell": {"a": 4.427, "b": 7.523, "c": 4.391, "beta": 110.02}, "sites": [["V", "2a", 0, 0, 0], ["Ni", "4g", 0, 0.3321, 0], ["Ni", "4h", 0, 0.1668, 0.5], ["Ir", "2d", 0, 0.5, 0.5]], "relaxed_in": "r²SCAN", "starting_structure": "a calculated one from the Alexandria database"}, "values": {"magnetic_order": "ferrimagnetic", "kind_of_order_is_decided_in_this_method": false, "net_moment_μB_per_formula_unit": 0.78, "magnetisation_T": 0.13, "site_moments_μB": {"V": -0.39, "Ni1": 0.18, "Ni2": 0.33, "Ir": 0.29}, "spin_polarisation_at_fermi_level_percent": -2, "with_spin_orbit": {"sizes_of_spin_moments_μB": {"V": 0.25, "Ni": 0.15, "Ir": 0.17}, "net_spin_moment_μB_per_formula_unit": 0.43}, "without_it_on_the_same_k_points": {"sizes_of_spin_moments_μB": {"V": 0.44, "Ni": {"from": 0.18, "to": 0.3}, "Ir": 0.27}, "net_spin_moment_μB_per_formula_unit": 0.64}, "list_of_orders": [{"order": "the ground state's order (spins opposed in all of the Ni1–V pairs at 2.50 Å and none of the Ni2–Ni2 pairs at 4.37 Å)", "energy_meV_per_magnetic_atom": 0}, {"order": "spins opposed in 1/3 of the Ni2–Ni2 pairs at 4.37 Å (no moment on V, 0.2 μB on only half of the Ni and 0.1 μB on Ir)", "energy_meV_per_magnetic_atom": 3.0}, {"order": "no moments", "energy_meV_per_magnetic_atom": 3.1}]}, "ground_state": {"method": "r²SCAN", "program": "dft", "energy_above_hull_meV_per_atom": 60}, "notes_on_the_results": {"notes": ["By their coarse meshes of k-points, the list's energies can be several meV off.", "The polarisation is averaged over about 0.1 eV, and is negative since it favours the minority spin.", "The magnetic order is undecided, since the lowest states are too close to rank with confidence. One of them has opposed spins and no net moment, and the values are for another. Spins are parallel out to 2.51 Å, and opposed in all of the Ir–V pairs at 2.53 Å and in all of the Ni2–V pairs at 2.53 Å. That leaves out the Ni atoms with smaller moments. DFT often gives a metal weak moments that the real one lacks, so this one's may not be real.", "This is the lowest state found from 44 collinear starts. The list's distances and energies, per magnetic atom, are from rougher runs with fewer k-points, on the structure relaxed from parallel spins. Some spins of a parallel start turned over by themselves, so there is no relaxed parallel state to compare with. The atoms that count as magnetic here are all of the V, half of the Ni and all of the Ir."]}}